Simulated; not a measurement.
{"material": "amorphous Si₇₀Al₁₃Zr₉Y₈ oxynitride with 38% N", "nominal_atomic_percent": {"Al": 5.01, "N": 23.34, "O": 38.08, "Si": 27.0, "Y": 3.09, "Zr": 3.47}, "how_its_cells_were_made": "The learned potential PET-MAD-S 1.6 cooled 6 melts of about 100 atoms (starting temperature 3800 to 4400 K) at 84 to 96 K/ps, with its pressure corrected to DFT's, to 45% of their starting temperature, and then to 300 K in a few ps. VASP, in r²SCAN+rVV10 without spin, then relaxed each glass's atoms and volume at 0 K. Springs kept the hot anions from pairing. So fast a quench leaves more disorder than a real glass has, and the composition may really crystallise or unmix.", "cell": "Number 2 of 6. One cell's values scatter about the glass's.", "atoms_in_the_cell": {"Al": 5, "N": 22, "O": 37, "Si": 26, "Y": 3, "Zr": 3}, "structure": {"method": "A learned potential's quench, last relaxed in r²SCAN+rVV10 by our DFT code.", "cubic_cell_side_angstrom": 10.505, "positions_angstrom": {"Al": [[9.78, 8.77, 0.61], [8.84, 1.66, 7.49], [8.58, 4.97, 6.97], [7.89, 7.91, 8.19], [7.5, 1.52, 4.48]], "N": [[1.15, 1.76, 9.83], [0.83, 7.76, 7.85], [7.5, 8.45, 6.42], [6.26, 0.14, 4.67], [0.91, 9.71, 0.32], [9.22, 3.1, 4.38], [4.87, 4.95, 7.46], [4.56, 7.29, 2.78], [4.51, 3.99, 2.6], [10.37, 1.52, 2.12], [0.16, 2.1, 7.15], [2.81, 6.52, 6.6], [7.28, 7.82, 3.78], [8.76, 10.38, 0.6], [4.07, 1.96, 4.69], [5.6, 0.62, 10.38], [0.67, 5.54, 9.54], [7.71, 5.57, 5.48], [9.25, 7.47, 1.86], [1.24, 2.87, 4.71], [3.72, 9.43, 4.6], [3.13, 9.15, 7.64]], "O": [[3.87, 9.4, 0.55], [5.38, 6.89, 5.6], [7.33, 4.72, 8.54], [5.26, 5.19, 10.06], [6.55, 3.25, 4.41], [7.3, 9.27, 9.17], [8.1, 0.76, 6.1], [7.47, 1.44, 8.84], [8.49, 5.29, 0.31], [7.76, 1.41, 2.76], [2.25, 6.85, 4.11], [9.25, 9.77, 3.17], [9.81, 7.47, 4.54], [1.33, 8.99, 5.6], [0.52, 4.13, 2.44], [2.36, 0.77, 1.58], [2.23, 8.69, 2.45], [6.24, 9.2, 1.64], [4.96, 2.61, 8.71], [2.84, 4.23, 9.21], [9.37, 0.11, 8.43], [6.26, 7.13, 8.54], [6.67, 6.66, 1.48], [9.38, 7.88, 9.64], [6.88, 3.14, 0.07], [8.51, 3.25, 6.73], [3.06, 6.98, 9.34], [5.74, 10.41, 7.28], [10.44, 4.81, 6.37], [9.31, 3.3, 9.35], [8.04, 4.99, 2.83], [4.07, 4.62, 5.0], [9.03, 6.46, 7.83], [2.38, 0.7, 6.27], [2.87, 3.08, 6.99], [2.77, 5.59, 1.02], [4.67, 0.53, 2.56]], "Si": [[10.34, 6.82, 8.82], [0.08, 2.82, 3.26], [6.11, 1.99, 9.67], [3.93, 3.68, 8.08], [2.76, 9.62, 6.01], [8.93, 0.55, 2.15], [4.69, 0.34, 4.18], [6.85, 10.06, 6.16], [8.04, 4.06, 9.91], [2.38, 9.67, 1.21], [5.9, 5.57, 8.65], [4.27, 5.84, 6.12], [7.01, 7.17, 5.36], [8.26, 6.12, 1.66], [8.17, 0.05, 9.56], [2.6, 2.18, 5.59], [2.52, 7.58, 7.89], [2.29, 5.65, 9.96], [7.92, 4.35, 4.3], [0.92, 1.0, 0.81], [8.94, 8.18, 3.39], [3.25, 8.07, 3.55], [4.87, 3.41, 4.12], [10.28, 3.2, 5.86], [5.15, 10.32, 1.22], [6.13, 7.87, 2.55]], "Y": [[2.33, 4.83, 3.19], [1.03, 0.04, 8.26], [5.08, 9.29, 8.89]], "Zr": [[4.82, 5.54, 1.44], [0.82, 7.08, 5.75], [0.74, 3.35, 8.76]]}}, "density": {"method": "The volume that VASP's r²SCAN+rVV10 gave after the learned potential's quench.", "known_error": "It was 4% from the measured density (root mean square) in 45 oxide glasses and dense films.", "g_per_cm3": 3.3}, "thermal_conductivity": {"method": "Calculated by the harmonic theory of Allen and Feldman, in r²SCAN+rVV10 without spin, by our plane-wave PAW DFT code. That relaxed the cell's atoms again at its volume, to 0.003 eV/Å, and found its force constants by perturbation theory, at 500 eV and Γ. They were interpolated to 4×4×4 wavevectors, with the long-ranged forces of the Born charges. A mode's diffusivity sums its couplings to the others by the heat flux, and we gave that sum's delta function a Gaussian's standard deviation of 1.6 meV, which is four spacings of the lower half of the modes. The modes have Bose–Einstein statistics, and the structure is frozen at every temperature. Anharmonicity, the long free paths of sound waves, any electrons' heat and a film's interfaces are left out.", "known_error": "It usually reads low, and it failed its check on films. For about 55 bulk oxide glasses at room temperature, it gave a median 0.8 of the measured value, and 0.65 to 1.1 for eight in ten. About a quarter of those were measured as diffusivities, which we multiplied by our own heat capacities. For 19 oxide and nitride films the median was 0.8 too, but that range was 0.5 to 1.6, and it predicted the changes between one laboratory's films no better than assuming none. In–Zn and In–Ga–Zn oxides read 0.45 to 0.75, and no oxide of Hf or Zr could be checked. Other temperatures are nearly unchecked, and the cold values can be much lower still, as Si₃N₄'s was at 100 K.", "at_300_k_w_per_m_k": 1.04, "along_x_y_and_z_at_300_k_w_per_m_k": [0.961, 1.12, 1.04], "by_temperature_w_per_m_k": {"100 K": 0.431, "150 K": 0.656, "200 K": 0.823, "250 K": 0.947, "300 K": 1.04, "400 K": 1.17, "500 K": 1.24, "600 K": 1.29}}, "dielectric_response": {"method": "Perturbation theory in r²SCAN+rVV10 by our DFT code, on a shifted 2×2×2 mesh, with the ions' part from the harmonic modes at Γ. One soft mode can dominate that part in a cell.", "known_error": "These weren't themselves checked against measurements. In 356 oxide cells both constants were a median 2% above those of a method in VASP, whose static constant erred by about 25% against measured oxides. That one was 1.6 to 1.8 times too high for five of nine films with much La or Zr, and only 0.4 to 0.6 of the four highest measured constants, those of Nb₂O₅, SrTa₂O₆, LaLuO₃ and a bismuth borate.", "electronic_dielectric_constant": 3.36, "static_dielectric_constant": 8.26, "mean_born_charges_e": {"Al": 2.86, "N": -2.32, "O": -1.99, "Si": 3.34, "Y": 3.54, "Zr": 4.33}}, "run_times": ["r²SCAN+rVV10 relaxation, perturbation theory with a field and Allen–Feldman sums in our DFT code (96 atoms): 408 s on 16 vCPUs (AMD EPYC)."]}